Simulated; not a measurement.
{"formula": "Mn5Ru6Si", "space_group": "Immm", "property": "orbital make-up of the electronic states", "method": {"name": "r²SCAN, with Löwdin's projections of the states", "program": "our DFT code", "known_error": "In our tests on 61 crystals, our DFT code and VASP agreed within 0.05 eV on a centre and 1 point on a share nine times in ten, but another choice of orbitals often changes a share by 10 to 60% of itself, and typically moves a centre by 0.1 eV, or by 0.3 for an early metal's d and 0.7 for a metal's p."}, "notes": ["Our DFT code projects the states on free atoms' orbitals, made orthogonal by Löwdin's method, and our own script averages over energy, so counts and shares are approximate.", "A shell's centre is the mean energy of the middle 80% of its filled states, over all its element's atoms, and its marks are the means around their 10% and 90% points. Its count includes its share of the bonds, so a formally empty shell has one too.", "Energies are from the Fermi level, and states are counted down to −12 eV, or −17 for Si 3p. A shell may have gaps between its marks, so its centre is a mean and needn't be a level. Weight in a distant band can pull a mark far out, and the centre too.", "Densities of states are of both spins, and are converged to about 5%, except beside narrow peaks and in dips. Those at the Fermi level are averaged over about 0.1 eV, so beside a steep edge they take in its tail.", "The rest of the states lies in shells that aren't named, such as most elements' outer s, or in no orbital, as between the atoms. Most metals' empty p shells aren't projected on, so their neighbours' counts and shares take in part of that weight.", "The remaining notes are on the crystal's structure and ground state.", "r²SCAN can give a metal moments that are too large, or that the real one lacks, and can choose the wrong order.", "r²SCAN's large moments on Mn made several metals' volumes over 5% too large in our tests."], "caution": "The crystal's structure or ground state is in some doubt; see the notes after the results.", "structure": {"cell": {"a": 4.159, "b": 6.112, "c": 12.45}, "sites": [["Mn", "2a", 0, 0, 0], ["Mn", "4i", 0, 0, 0.3246], ["Mn", "4j", 0.5, 0, 0.1615], ["Ru", "4h", 0, 0.229, 0.5], ["Ru", "8l", 0, 0.2617, 0.1633], ["Si", "2d", 0.5, 0, 0.5]], "relaxed_in": "r²SCAN", "starting_structure": "a calculated one from the Alexandria database"}, "values": {"filled_shells": {"Mn 3d": {"electrons_per_atom": 5.5, "centre_eV": -2.91, "lower_mark_eV": -4.8, "upper_mark_eV": -1.0}, "Ru 4d": {"electrons_per_atom": 7.5, "centre_eV": -2.76, "lower_mark_eV": -5.1, "upper_mark_eV": -0.8}, "Si 3p": {"electrons_per_atom": 2.8, "centre_eV": -4.46, "lower_mark_eV": -6.3, "upper_mark_eV": -1.2}}, "states_at_the_fermi_level_per_eV_per_atom": 0.58, "mean_states_per_eV_per_atom_in_ranges_from_the_fermi_level": {"−1.5 to 0 eV": 1.05, "−0.3 to 0 eV": 0.62, "0 to 0.3 eV": 0.58, "0 to 1.5 eV": 0.61}, "shares_at_the_fermi_level_percent": {"Ru 4d": 56, "Mn 3d": 30, "Si 3p": 3, "the rest": 12}, "states_at_the_fermi_level_per_eV_per_atom_of_its_element": {"Mn 3d": 0.42, "Ru 4d": 0.65, "Si 3p": 0.18}}, "ground_state": {"method": "r²SCAN", "program": "our DFT code", "energy_above_hull_meV_per_atom": 4, "magnetic_order": "antiferromagnetic", "kind_of_order_is_decided_in_this_method": false}, "notes_on_the_results": {"notes": ["Within 1.5 eV of the Fermi level the density of states, per eV and atom and averaged over about 0.1 eV, is highest (1.61) at −1.30 eV. Within 1.5 eV of the Fermi level it is lowest (0.34) at +1.30 eV.", "The remaining notes are on the crystal's structure and ground state.", "The magnetic order is undecided, since the lowest states are too close to rank with confidence.", "Against the structure on which the magnetic orders were first compared, the lowest one's relaxation strains the crystal by up to 2.6% and shifts atoms by up to 0.07 Å."]}, "run_times": {"this_property": ["Our DFT code, r²SCAN single point with density of states (24 atoms, 162 k-points, 1,056-point k-mesh for the density of states, spin-polarised): 2.3 min on 16 vCPUs (AMD EPYC)."]}}